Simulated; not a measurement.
{"formula": "C23H24Cl2CoN5O2P", "space_group": "P1", "property": "refractive index and optical absorption", "method": {"name": "r²SCAN+rVV10 by independent particles, moved to HSE06's gap, without excitons, local fields, phonons or spin–orbit coupling", "program": "dft", "known_error": "We have no test on magnets, and in our tests on 54 other crystals with direct gaps over 1.2 eV, it missed the refractive index measured below the gap by 3% on average."}, "notes": ["In a magnet one shift for all transitions is crude, and those within an ion's own shell, which colour many such crystals, are missing.", "The onsets share the error of HSE06's gap. In our tests on 44 magnetic insulators of 3d metals, HSE06 missed the measured gap, mostly an edge of absorption, by 0.7 eV on average, and was usually too wide.", "Coordinates of k are in the reciprocal axes of the conventional cell.", "The remaining notes are on the crystal's structure and ground state.", "Without a U, the gap in r²SCAN+rVV10 of a compound with moments on an open d shell can be several times too narrow.", "r²SCAN+rVV10 can choose the wrong magnetic order, or give one to a crystal that really has none."], "caution": "The crystal's structure or ground state is in some doubt; see the notes after the results.", "structure": {"cell": {"a": 7.634, "b": 8.444, "c": 10.607, "alpha": 103.53, "beta": 110.77, "gamma": 102.3}, "sites": [["N", "1a", 0, 0, 0], ["N", "1a", 0.0084, 0.5778, 0.6308], ["N", "1a", 0.3229, 0.5823, 0.7736], ["N", "1a", 0.6337, 0.4152, 0.5289], ["N", "1a", 0.6891, 0.5704, 0.513], ["H", "1a", 0.0113, 0.0767, 0.8268], ["H", "1a", -0.0384, 0.6582, 0.2094], ["H", "1a", 0.0723, 0.1351, 0.2137], ["H", "1a", 0.1043, 0.2664, 0.1092], ["H", "1a", 0.217, 1.019, 0.9236], ["H", "1a", 0.2252, 0.9969, 0.5746], ["H", "1a", 0.2744, 0.1561, 0.166], ["H", "1a", 0.2458, 0.9269, 0.3626], ["H", "1a", 0.2144, 0.4929, 0.3968], ["H", "1a", 0.358, 0.2488, 0.4852], ["H", "1a", 0.4485, 0.8629, 0.7136], ["H", "1a", 0.4741, 0.6421, 0.813], ["H", "1a", 0.4668, 0.2931, 0.7652], ["H", "1a", 0.4459, 0.5061, 0.1687], ["H", "1a", 0.5077, 0.8322, 0.0687], ["H", "1a", 0.517, 1.014, 0.2922], ["H", "1a", 0.5481, 0.7472, 0.4459], ["H", "1a", 0.694, 0.1488, 0.8758], ["H", "1a", 0.6739, 0.3567, 0.2786], ["H", "1a", 0.7922, 0.178, 0.1353], ["H", "1a", 0.8191, 0.9068, 0.0861], ["H", "1a", 0.8602, 0.8641, 0.477], ["H", "1a", 0.9836, 0.8567, 0.8071], ["H", "1a", 0.956, 0.4729, 0.9876], ["Co", "1a", 0.8424, 0.3052, 0.5982], ["C", "1a", 0.0563, 0.9878, 0.8818], ["C", "1a", 0.0772, 0.5919, 0.0542], ["C", "1a", 0.0813, 0.6962, 0.1787], ["C", "1a", 0.1189, 0.1473, 0.1294], ["C", "1a", 0.1637, 0.8783, 0.5895], ["C", "1a", 0.2049, 0.6556, 0.6887], ["C", "1a", 0.2313, 0.6404, 0.015], ["C", "1a", 0.2393, 0.8472, 0.2638], ["C", "1a", 0.2892, 0.8055, 0.6679], ["C", "1a", 0.3878, 0.7946, 0.0993], ["C", "1a", 0.3661, 0.4949, 0.4371], ["C", "1a", 0.3924, 0.8974, 0.2241], ["C", "1a", 0.4406, 0.4091, 0.9597], ["C", "1a", 0.4378, 0.3689, 0.4827], ["C", "1a", 0.5113, 0.3081, 0.8776], ["C", "1a", 0.5006, 0.4284, 0.1048], ["C", "1a", 0.5306, 0.6224, 0.4585], ["C", "1a", 0.6391, 0.2255, 0.9405], ["C", "1a", 0.6275, 0.3448, 0.1667], ["C", "1a", 0.6949, 0.2427, 0.0843], ["C", "1a", 0.8397, 0.8836, -0.0136], ["C", "1a", 0.8918, 0.6544, 0.559], ["C", "1a", 0.9591, 0.8038, 0.5332], ["P", "1a", 0.2465, 0.487, 0.8745], ["O", "1a", 0.0509, 0.3443, 0.7897], ["O", "1a", 0.7249, 0.761, 0.876], ["Cl", "1a", 0.6333, 0.0664, 0.5994], ["Cl", "1a", 0.943, 0.1959, 0.4257]], "relaxed_in": "r²SCAN+rVV10", "starting_structure": "a measured one from the Crystallography Open Database"}, "values": {"refractive_index_at_long_wavelengths": 1.72, "electronic_permittivity": 2.95, "refractive_index_at_589_nm": 1.75, "refractive_index_at_589_nm_by_polarisation": {"at 29° from c": 1.69, "at 17° from b": 1.75, "at 27° from a": 1.8}, "birefringence_at_long_wavelengths": 0.099, "birefringence_at_589_nm": 0.111, "abbe_number": 32, "onset_of_direct_absorption_at_1_per_μm_eV": 3.86, "onset_above_band_gap_eV": 0.0, "onset_of_direct_absorption_at_10_per_μm_eV": 5.06, "direct_absorption_at_589_nm_per_μm": 0, "efficiency_of_an_ideal_solar_cell_0.5_μm_thick_by_direct_absorption_percent": 0.1}, "ground_state": {"method": "r²SCAN+rVV10", "program": "dft", "energy_above_hull_meV_per_atom": 217, "magnetic_order": "ferromagnetic", "kind_of_order_is_decided_in_this_method": false}, "notes_on_the_results": {"notes": ["Every transition is moved up by 1.91 eV, which makes the least direct gap 3.86 eV, as in HSE06. That is also its band gap.", "The transition across r²SCAN+rVV10's least direct gap, at the zone-boundary point k = (0, 0, 0.5), is weak: its Kane energy 2|p|²/m is 0.04 eV, as a mean over polarisations. The first transition at that point whose mean Kane energy is 1 eV or more lies 1.80 eV higher.", "Some polarisation reaches 1 per μm at 3.86 eV, and at 5.06 eV all of them do, a spread of 1.20 eV. The first polarisation lies at 12° from b and the last at 8° from c, 84° apart. In between, the strongest absorption falls back to 0.05 per μm, at 4.36 eV.", "Up to 11 eV, the mean ε₂, smoothed by 0.1 eV, has peaks of 1.6 at 5.5 eV, 3.7 at 7.1 eV and 3.5 at 7.5 eV.", "The remaining notes are on the crystal's structure and ground state.", "Its volume ends 5% smaller than in the measured structure from which it began. The calculation leaves out thermal and zero-point expansion.", "The magnetic order is undecided, since the lowest states are too close to rank with confidence. The spins lie 7.6 Å or more apart and hardly couple, so they would be paramagnetic at all but the lowest temperatures."]}, "run_times": {"this_property": ["HSE06 single point with band energies (58 atoms, 12 k-points, bands at 4 k-points, spin-polarised): 1.7 min on 32 vCPUs (Intel Xeon).", "r²SCAN+rVV10 single point with independent-particle optics (58 atoms, 80 k-points, 243 bands, k·p interpolation between the k-points, spin-polarised): 3.7 min on 16 vCPUs (AMD EPYC).", "r²SCAN+rVV10 single point with independent-particle optics (58 atoms, 80 k-points, 1 k-point for the optics, 81 empty bands, spin-polarised): 3.6 min on 16 vCPUs (AMD EPYC).", "Together these used 2.9 vCPU-hours."]}}